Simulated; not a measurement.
{"formula": "Na2HTeSO5F3", "space_group": "P2_1/c", "property": "elastic stiffness", "method": {"name": "r²SCAN, from the stresses under strains of about 1% with the atoms relaxed, at 0 K", "program": "dft", "known_error": "In our tests of r²SCAN on semiconductors and insulators without moments, the bulk modulus was typically 6% from the measured one (167 crystals), and the shear modulus 4%, mostly too high (57)."}, "notes": ["The constants are the independent ones, in Voigt's notation, with x along a and y in the plane of a and b.", "The first three moduli are a polycrystal's, as Hill's means of Reuss's and Voigt's bounds, and they give the sound speeds and the Debye temperature. The hydrostatic bulk modulus is a single crystal's, in the limit of zero pressure. The minimum conductivity is Cahill's estimate of what vibrations alone would carry in the same solid fully disordered, at high temperature, and isn't the crystal's.", "An elastically stable crystal can still have unstable vibrations.", "The values leave out spin–orbit coupling.", "The remaining notes are on the crystal's structure and ground state.", "The gap in r²SCAN is typically 20 to 30% too narrow, by our tests."], "structure": {"cell": {"a": 8.102, "b": 7.584, "c": 10.657, "beta": 88.85}, "sites": [["Na", "4e", 0.0722, -0.018, 0.2468], ["Na", "4e", 0.268, 0.7036, 0.0275], ["H", "4e", 0.4398, 0.13, 0.0764], ["Te", "4e", 0.3994, 0.0583, 0.786], ["S", "4e", 0.1339, 0.2387, 0.4957], ["O", "4e", -0.0071, 0.1906, 0.9277], ["O", "4e", 0.1046, 0.2631, 0.1322], ["O", "4e", 0.1799, 0.0642, 0.4468], ["O", "4e", 0.2801, 0.1344, 0.9742], ["O", "4e", 0.4506, 0.644, 0.3853], ["F", "4e", 0.199, 0.5826, 0.258], ["F", "4e", 0.3554, 0.6, 0.6831], ["F", "4e", 0.477, 0.5644, 0.1351]], "relaxed_in": "r²SCAN", "starting_structure": "a calculated one from the Materials Project"}, "values": {"bulk_modulus_GPa": 34.2, "shear_modulus_GPa": 15.3, "young_modulus_GPa": 39.9, "poisson_ratio": 0.31, "elastically_stable": true, "elastic_constants_GPa": {"C11": 65.3, "C12": 24.3, "C13": 30.6, "C22": 42.5, "C23": 24.4, "C33": 49.3, "C44": 19.8, "C55": 18.7, "C66": 16.3, "C15": 6.8, "C25": -2.7, "C35": 4.7, "C46": 3.3}, "density_g_per_cm3": 3.49, "hydrostatic_bulk_modulus_GPa": 33.4, "bulk_modulus_bounds_GPa": [33.4, 35.1], "shear_modulus_bounds_GPa": [14.4, 16.1], "universal_anisotropy_index": 0.64, "bulk_over_shear_modulus": 2.24, "young_moduli_along_x_y_z_GPa": [41.9, 26.7, 29.2], "linear_compressibilities_along_x_y_z_per_TPa": [5.52, 14.5, 9.89], "longitudinal_sound_speed_km_per_s": 3.96, "transverse_sound_speed_km_per_s": 2.09, "mean_sound_speed_km_per_s": 2.34, "debye_temperature_K": 300, "minimum_lattice_thermal_conductivity_W_per_m_K": 0.84}, "ground_state": {"method": "r²SCAN", "program": "dft", "energy_above_hull_meV_per_atom": 4, "magnetic_order": "none"}, "run_times": {"this_property": ["r²SCAN relaxation in a fixed cell for the elastic constants, 9 runs (52 atoms, 36 k-points): from 12 s (1 step) to 2.5 min (10 steps) on 16 vCPUs, summing to 13 min."]}}